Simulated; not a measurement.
{"formula": "SOF2", "space_group": "P2_1/c", "property": "effective masses", "method": {"name": "r²SCAN+rVV10 without spin–orbit coupling or phonons, as the bare bands' conductivity masses, averaged over each edge's carriers at 300 K", "program": "The DFT code and BoltzTraP2 26.3.1"}, "notes": ["A carrier's mass is the harmonic mean over directions.", "The distance to the next band is the least at one k-point, among the states within 0.1 eV of the edge.", "A density-of-states mass gives the effective density of states at 300 K, and can lie under the conductivity mass where a band isn't parabolic.", "Coordinates of k are in the reciprocal axes of the conventional cell.", "The remaining notes are on the crystal's structure and ground state.", "In a crystal of molecules, the gap in r²SCAN+rVV10 was typically 35 to 45% narrower than by G₀W₀ in our tests."], "values": {"electron_mass_mₑ": 7.0, "electron_masses_by_direction_mₑ": {"at 5° from a": 4.8, "along b": 5.5, "at 5° from the normal to the ab plane": 27}, "electron_density_of_states_mass_mₑ": 13, "effective_density_of_conduction_states_at_300_K_per_cm3": 1.2e+21, "conduction_bottom_at": "near k = (0.11, 0.38, 0.36)", "distance_to_the_next_conduction_band_eV": 0.0, "hole_mass_mₑ": 8.1, "hole_masses_by_direction_mₑ": {"along b": 5.1, "at 11° from the normal to the bc plane": 8.5, "at 11° from c": 17}, "hole_density_of_states_mass_mₑ": 6.3, "effective_density_of_valence_states_at_300_K_per_cm3": 4e+20, "valence_top_at": "Γ", "distance_to_the_next_valence_band_eV": 0.0}, "structure": {"cell": {"a": 5.146, "b": 6.689, "c": 13.97, "beta": 98.48}, "sites": [["S", "4e", 0.0393, 0.2352, 0.347], ["S", "4e", 0.4473, 0.1688, 0.1345], ["O", "4e", 0.0083, 0.7044, 0.2556], ["O", "4e", 0.4692, 0.5315, 0.6709], ["F", "4e", 0.1654, 0.5934, 0.11], ["F", "4e", 0.1828, 0.1696, 0.0575], ["F", "4e", 0.2819, 0.0928, 0.3855], ["F", "4e", 0.3698, 0.6767, 0.4486]], "relaxed_in": "r²SCAN+rVV10", "starting_structure": "a calculated one from the Materials Project"}, "ground_state": {"method": "r²SCAN+rVV10", "program": "dft", "energy_above_hull_meV_per_atom": 0, "magnetic_order": "none"}, "notes_on_the_results": {"notes": ["The remaining notes are on the crystal's structure and ground state.", "An estimate puts this formula's other structure higher. It rests on a stored DFT result in the DFT code's r²SCAN+D4, shifted by a fit to the scale of the DFT code's r²SCAN+rVV10. Only the shift depends on a structure that a learned potential relaxed."], "on_the_method": {"known_error": "We have no test on crystals of molecules or on bands as narrow as its electrons' and holes', whose masses depend strongly on the functional, and whose real carriers often hop as small polarons."}}, "run_times": {"this_property": ["r²SCAN+rVV10 single point with band energies, 6 runs (32 atoms, 24 k-points): from 5 s (bands at 1 k-point) to 80 s (bands at 320 k-points) on 16 vCPUs, summing to 3.8 min.", "BoltzTraP2, band interpolation and Boltzmann transport (32 atoms, 16 bands, 520 irreducible k-points): 6 s on 4 vCPUs (AMD EPYC).", "Together these used 61 vCPU-minutes."]}}